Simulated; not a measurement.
{"step": "BHN(C(CH3)(NCH3))(CH3)* → Me-amd* + BH*", "abbreviations": {"Me-amd": "N,N'-dimethylacetamidinate, C4H9N2"}, "face": "Ru(10-11)", "about": "Part of a network of reactions for the thermal atomic layer deposition of Ru on itself. The slab was cut from the crystal at rev-vdW-DF2's lattice (a = 2.711, c = 4.276 Å), and is 6.5 Å thick, with its lowest 50% of atoms held. In rev-vdW-DF2 its surface energy is 10% above that of the lowest face that was tried, (0001). In rev-vdW-DF2's tests of this slab with Cl, CO and an adatom, a finer k-mesh than the energies' moved an energy of adsorption by up to 0.02 eV (1.0%), a wider cell (where the site was the same) by 0.008 eV (0.4%), and more held layers by 0.09 eV (4.8%), where the percentages are of those energies' mean size.", "method": "Plane-wave PAW DFT in our DFT code. rev-vdW-DF2 made the structures and vibrations, from starts that learned potentials proposed, and r²SCAN+rVV10, optB88-vdW and RPBE are single points on those structures. optB88-vdW is close kin to rev-vdW-DF2, so their agreement shows little, and RPBE has no dispersion, so it binds large fragments too weakly. A star marks what is adsorbed. Each fragment is alone in its cell on a clean face, where a film that grows is crowded and rough. Energies are electronic, with no zero-point energy unless they say so. The slab is Ru56, with its lowest 28 atoms held, in a cell of 0.93 nm² by 25 Å, with a dipole correction. Its k-mesh is 2×2 shifted for structures and 3×3 for energies, which are extrapolated from a Gaussian smearing of 0.2 eV. Each energy had a search for lower electronic states. rev-vdW-DF2's also tested for a magnet, and the other methods have spin only where it found one. Wavenumbers are with the slab held still, so by the reduced mass the stretch of a bond to one of its atoms is too low, by up to about half where that atom is much the lighter. Reactants and products are each at their lowest found, and apart, from runs that aren't among those timed here. Atoms count as bonded within 1.22 times the sum of their covalent radii plus 0.1 Å, and hollows of different stacking aren't told apart.", "search": "The learned potential PET-MAD began 18 scans and 40 guesses with the bonds half made, and refined the lowest, which it also tried at 24 other places. Another learned potential climbed from 32 copies of the lowest tops. DFT tried 2 of the lowest paths, and a lower one may exist. Moves between sites and conformers are taken to be faster than the step. One calculator jumped between all these structures, which is the likely cause of any warning on its trajectory's energy.", "known_errors": ["Against 15 barriers of small molecules on Ru, Rh, Ir and NiAl, derived from measurements (three are those of functionals that match molecular beams, one of them RPBE), the mean absolute error was 0.41 eV (46% of the mean size) in rev-vdW-DF2, 0.50 (55%) in r²SCAN+rVV10, 0.35 (39%) in optB88-vdW and 0.16 (18%) in RPBE. On average rev-vdW-DF2 put the 7 from the gas 0.56 eV (77%) too low, the 5 splittings on the surface 0.29 eV (31%) too low and the 3 recombinations 0.28 eV (22%) too high. In rev-vdW-DF2, 29 differences between them of over 0.2 eV (0.87 on average) were 58% off, and 86% had the right sign. So rev-vdW-DF2 missed our pass mark (0.2 eV and 25%, with differences under 50% off and 85% right in sign). RPBE met it. Trends between faces are barely tested. No measured case had a halogen, a precursor or a large ligand, or was on Mo or a silicide.", "A random 162 steps were searched again on PET-MAD alone, about three times as hard and from another seed. In rev-vdW-DF2 its top was over 0.1 eV lower (about 14% of a typical barrier) in 24, and that much higher in 11. Only 10 of the lower ones were converged saddles that lead to the products, and those were at most 0.5 eV lower.", "As a test of the program alone, VASP made r²SCAN+rVV10 single points on the same structures for 1099 steps of smaller fragments without spin. Its barriers differed from our DFT code's by a mean 0.004 eV (0.6% of their mean size), and by at most 0.03."], "outcome": "The top is a saddle that was converged on DFT's forces, with a negative curvature along its mode. DFT relaxations from its two sides gave the structures before and after it. Those could stop at 0.05 eV/Å, so either may be a shelf and no true minimum.", "top_above_the_reactants_eV": {"rev-vdW-DF2": 1.07, "r²SCAN+rVV10": 1.09, "optB88-vdW": 1.0, "RPBE": 0.74, "range": "0.35 eV, 36% of their mean size (0.09 eV without RPBE)"}, "reaction_energy_eV": {"rev-vdW-DF2": -0.08, "r²SCAN+rVV10": -0.17, "optB88-vdW": -0.11, "RPBE": -0.12, "range": "0.09 eV, 75% of their mean size (0.09 eV without RPBE)", "signs": "agree"}, "rates": {"about": "By transition-state theory, at kT/h over the highest in free energy of the top and the two sides, with no tunnelling, diffusion or count of equivalent paths. Where two fragments meet, a constant is per site, and is to be multiplied by both coverages. The adsorbate's atoms vibrate harmonically on a rigid slab, with imaginary modes and those under 50 cm⁻¹ raised to that, which understates the entropy of what is loosely bound.", "°C": [200, 300, 400], "forward": {"rev-vdW-DF2_zero_point_change_to_the_top_eV": -0.03, "rev-vdW-DF2_prefactor_over_the_top_at_300_°C_per_s": "1.2e+14", "log10_rate_constant_per_s": {"rev-vdW-DF2": [2.9, 4.9, 6.3], "r²SCAN+rVV10": [2.7, 4.8, 6.2], "optB88-vdW": [3.7, 5.6, 6.9], "RPBE": [6.4, 7.8, 8.8], "range": [3.7, 3.0, 2.6], "range_without_RPBE": [1.0, 0.8, 0.7]}}, "backward": {"rev-vdW-DF2_zero_point_change_to_the_top_eV": -0.01, "rev-vdW-DF2_prefactor_over_the_top_at_300_°C_per_s": "4.1e+13", "log10_rate_constant_per_s": {"rev-vdW-DF2": [1.4, 3.6, 5.1], "r²SCAN+rVV10": [0.3, 2.7, 4.3], "optB88-vdW": [1.9, 3.9, 5.4], "RPBE": [4.5, 6.2, 7.3], "range": [4.2, 3.5, 3.0], "range_without_RPBE": [1.6, 1.2, 1.1]}}}, "in_rev-vdW-DF2": {"apart": {"BHN(C(CH3)(NCH3))(CH3)*": "B to 4 Ru; H to 2 Ru; N to 1 Ru; C to 1 Ru; N to 2 Ru", "BH*": "B to 4 Ru", "Me-amd*": "N to 2 Ru (×2); C to 2 Ru"}, "along_the_path": {"before": {"eV_against_the_top_on_the_structures_mesh": -0.46, "parting_B1–N3_Å": 1.54, "bonded": "B to 4 Ru; H to 1 Ru; N to 1 Ru (×2)"}, "top": {"eV_against_the_top_on_the_structures_mesh": 0.0, "parting_B1–N3_Å": 2.12, "bonded": "B to 4 Ru; H to 1 Ru; N to 1 Ru (×2)"}, "after": {"eV_against_the_top_on_the_structures_mesh": -0.59, "parting_B1–N3_Å": 3.29, "bonded": "B to 4 Ru; H to 1 Ru; N to 2 Ru; N to 1 Ru"}}, "at_the_top": {"bonds_to_the_slab_Å": {"B1–Ru(s)": [2.1, 2.12, 2.18, 2.2], "H2–Ru(s)": [1.93], "N3–Ru(s)": [2.15], "N13–Ru(s)": [2.06]}, "own_bonds_Å": {"B1–H2": 1.31, "N3–C4": 1.47, "N3–C8": 1.36, "C8–C9": 1.51, "C8–N13": 1.32, "N13–C14": 1.47}, "bader_charge_e": -0.42, "bader_charges_e": {"B1": 0.35, "N3": -1.07, "C4": 0.31, "C8": 1.01, "C9": 0.02, "N13": -1.1, "C14": 0.31}, "work_function_eV": {"clean": 5.2, "with_it": 3.74}, "d_band_centre_of_the_bonded_atoms_when_clean_eV": -1.38, "largest_move_of_a_slab_atom_Å": 0.15, "wavenumbers_cm-1": "233i 44 82 102 118 131 157 181 234 243 260 331 353 364 421 433 498 520 550 618 770 809 957 1000 1014 1069 1076 1098 1122 1128 1333 1352 1375 1394 1407 1416 1425 1429 1442 1456 1488 1831 2896 2900 2944 2957 2967 2978 3013 3024 3066", "structure_Å": "B1 0.00 0.00 0.83; H2 -0.57 -0.78 1.72; N3 1.25 1.23 2.01; C4 0.40 2.16 2.77; H5 0.99 2.78 3.45; H6 -0.38 1.62 3.34; H7 -0.11 2.82 2.05; C8 2.18 0.54 2.72; C9 2.00 0.39 4.21; H10 2.62 1.11 4.77; H11 2.29 -0.62 4.53; H12 0.96 0.55 4.51; N13 3.20 -0.04 2.11; C14 4.16 -0.80 2.91; H15 4.43 -0.26 3.84; H16 3.77 -1.80 3.17; H17 5.08 -0.94 2.33; Ru(s) 1.30 1.37 -0.14; Ru(s) 1.30 -1.39 -0.27; Ru(s) -1.45 1.40 -0.01; Ru(s) -1.40 -1.38 0.08; Ru(s) 3.56 0.00 0.08"}}, "run_times": ["a search for a fragment's poses with the learned potential PET-MAD (73 atoms): 700 s on 16 vCPUs (Intel Xeon).", "a search for a step's saddles with the learned potential PET-MAD (73 atoms): 644 s on 16 vCPUs (AMD EPYC).", "rev-vdW-DF2 search for a saddle and its ends in our DFT code, with the learned potential PET-MAD choosing the steps (73 atoms): 514 s on 16 vCPUs (AMD EPYC).", "rev-vdW-DF2 relaxation of a slab in our DFT code (56 atoms): 27 s on 16 vCPUs (AMD EPYC).", "rev-vdW-DF2 single point on a slab in our DFT code, with a search for lower electronic states, 3 runs (56 to 73 atoms): 19 to 386 s each on 16 vCPUs (AMD EPYC).", "r²SCAN+rVV10 single point on a slab in our DFT code, with a search for lower electronic states, 2 runs (56 to 73 atoms): 107 to 222 s each on 16 vCPUs (AMD EPYC, Intel Xeon).", "optB88-vdW single point on a slab in our DFT code, with a search for lower electronic states, 2 runs (56 to 73 atoms): 37 to 68 s each on 16 vCPUs (AMD EPYC, Intel Xeon).", "RPBE single point on a slab in our DFT code, with a search for lower electronic states, 2 runs (56 to 73 atoms): 29 to 98 s each on 16 vCPUs (AMD EPYC, Intel Xeon).", "searches for saddles and their ends with a learned potential, and not DFT (73 atoms): 27 s on one shared H100.", "rev-vdW-DF2 force constants of an adsorbate by finite differences in our DFT code, 3 runs (73 atoms): 750 to 1,515 s each on 16 vCPUs (Intel Xeon)."]}